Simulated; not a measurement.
{"formula": "LaRhPdGa2", "space_group": "P4/nmm", "property": "orbital make-up of the electronic states", "method": {"name": "r²SCAN, with Löwdin's projections of the states", "program": "our DFT code", "known_error": "In our tests on 61 crystals, our DFT code and VASP agreed within 0.05 eV on a centre and 1 point on a share nine times in ten, but another choice of orbitals often changes a share by 10 to 60% of itself, and typically moves a centre by 0.1 eV, or by 0.3 for an early metal's d and 0.7 for a metal's p."}, "notes": ["Our DFT code projects the states on free atoms' orbitals, made orthogonal by Löwdin's method, and our own script averages over energy, so counts and shares are approximate.", "A shell's centre is the mean energy of the middle 80% of its filled states, over all its element's atoms, and its marks are the means around their 10% and 90% points. Its count includes its share of the bonds, so a formally empty shell has one too.", "Energies are from the Fermi level, and states are counted down to −12 eV, or −17 for La 5d, Ga 4s and Ga 4p. A shell may have gaps between its marks, so its centre is a mean and needn't be a level. Weight in a distant band can pull a mark far out, and the centre too.", "Densities of states are of both spins, and are converged to about 5%, except beside narrow peaks and in dips. Those at the Fermi level are averaged over about 0.1 eV, so beside a steep edge they take in its tail.", "The rest of the states lies in shells that aren't named, such as most elements' outer s, or in no orbital, as between the atoms. Most metals' empty p shells aren't projected on, so their neighbours' counts and shares take in part of that weight.", "The d shell of La is wide enough to take in part of the neighbours' states, so its weight in the filled states and at the Fermi level can be too high.", "The f shell of La is empty in the free atom, so its count is mixed in from other states, and its weight in the filled states and at the Fermi level depends much on the projection."], "values": {"filled_shells": {"La 5d": {"electrons_per_atom": 2.0, "centre_eV": -2.66, "lower_mark_eV": -6.8, "upper_mark_eV": -0.3}, "La 4f": {"electrons_per_atom": 0.2, "centre_eV": -1.88, "lower_mark_eV": -4.6, "upper_mark_eV": -0.3}, "Rh 4d": {"electrons_per_atom": 8.4, "centre_eV": -2.61, "lower_mark_eV": -4.3, "upper_mark_eV": -1.4}, "Pd 4d": {"electrons_per_atom": 9.2, "centre_eV": -3.55, "lower_mark_eV": -4.8, "upper_mark_eV": -2.3}, "Ga 4s": {"electrons_per_atom": 1.2, "centre_eV": -6.69, "lower_mark_eV": -8.3, "upper_mark_eV": -1.9}, "Ga 4p": {"electrons_per_atom": 2.0, "centre_eV": -2.81, "lower_mark_eV": -5.6, "upper_mark_eV": -0.4}}, "states_at_the_fermi_level_per_eV_per_atom": 0.44, "mean_states_per_eV_per_atom_in_ranges_from_the_fermi_level": {"−1.5 to 0 eV": 0.47, "−0.3 to 0 eV": 0.42, "0 to 0.3 eV": 0.54, "0 to 1.5 eV": 0.56}, "shares_at_the_fermi_level_percent": {"Ga 4p": 38, "La 5d": 31, "Rh 4d": 10, "Pd 4d": 9, "Ga 4s": 3, "La 4f": 3, "the rest": 6}, "states_at_the_fermi_level_per_eV_per_atom_of_its_element": {"La 5d": 0.67, "La 4f": 0.073, "Rh 4d": 0.22, "Pd 4d": 0.19, "Ga 4s": 0.038, "Ga 4p": 0.41}}, "structure": {"origin_choice": 2, "cell": {"a": 4.362, "c": 10.067}, "sites": [["La", "2c", 0.25, 0.25, 0.2399], ["Rh", "2a", 0.75, 0.25, 0], ["Pd", "2c", 0.25, 0.25, 0.6302], ["Ga", "2b", 0.75, 0.25, 0.5], ["Ga", "2c", 0.25, 0.25, 0.8812]], "relaxed_in": "r²SCAN", "starting_structure": "a calculated one from the Open Quantum Materials Database"}, "ground_state": {"method": "r²SCAN", "program": "our DFT code", "energy_above_hull_meV_per_atom": 0, "magnetic_order": "none"}, "notes_on_the_results": {"notes": ["Within 1.5 eV of the Fermi level the density of states, per eV and atom and averaged over about 0.1 eV, is highest (0.73) at +0.70 eV. Within 1.5 eV of the Fermi level it is lowest (0.40) at −0.10 eV."]}, "run_times": {"this_property": ["Our DFT code, r²SCAN single point with density of states (10 atoms, 256 k-points, 1,575-point k-mesh for the density of states): 18 s on 16 vCPUs (AMD EPYC)."]}}